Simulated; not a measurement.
{"property": "binding of a point defect to a dislocation", "host": "SiC", "host_structure": "4H", "dislocation": "basal 30° Shockley partial", "burgers_vector": "1/3⟨1-100⟩, 1.78 Å long", "line": "⟨11-20⟩", "glide_plane": "(0001)", "core": "C core", "form": "glide set, with its core atoms paired along the line", "defect": "Sc in place of Si", "series": ["Substitutes for Si, and its vacancy, at the basal 30° Shockley partial (C core) in 4H-SiC, by defect", "Sc in place of Si at the dislocations of 4H-SiC, by dislocation"], "definition": "The defect's energy in the perfect crystal less that at its best place found at the core, each over the same cell without it, so that a positive value means attraction. The defect is defined by the atoms added and removed, and may take any shape. The main value has the Fermi level at the middle of each method's own gap, and on each side the charge that HSE06 makes stable there, among those found. The cores' own bands keep their filling.", "cell": "A periodic cell of 896 atoms, 12.3 Å long along the line, has two straight dislocations of opposite sign, joined by a ribbon of single Shockley stacking fault. Each lies 17 Å from the nearest other, and the cell was strained to cancel its mean stress, except along the line. The two cores are chemically unlike. One dislocation takes the defect.", "method": "Plane-wave PAW DFT in our DFT code, at 0 K, with no vibrations or spin–orbit coupling. Every run has a cutoff of 330 eV (the middle of its fade, and below the program's default for many elements) and Gaussian smearing of 0.01 eV. r²SCAN relaxed the structures, at its own lattice. The values in HSE06 and a dielectric-dependent r²SCAN hybrid (15.1% exact exchange, which is 1/ε∞ in r²SCAN) are single points on those. Each supercell's energy follows our DFT code's search for lower electronic states, magnetic ones included. The reference is a perfect supercell of 896 atoms with the same length along the line. Forces are under 0.02 eV/Å, at the k-point (¼, ¼, ¼). Charged cells have Kumagai and Oba's correction, with r²SCAN's static permittivity (a mean of 10.0), and the two cells are aligned by the potential at the atoms farthest from the cores. A charge counts only where our own test finds its carriers bound to the defect, and not spread through the cell or along a core. A carrier that only a hybrid's own relaxation would trap is missed.", "search": "At the core the learned potential PET-MAD made 68 relaxations, from unlike sites and from random leaps. At each charge of the main search another learned potential relaxed 48 starts. DFT relaxed 17 structures: the lowest of those and some sites picked for their strain or bonding, and at other charges its own lowest and some with a bond opened. The perfect crystal was searched likewise, with 6 in DFT.", "known_errors": "This kind of calculation missed its small check against measurements. In Si, r²SCAN binds neutral O 44% and neutral B 90% more strongly than measured, and neutral Au 53% more weakly, though measurements average over sites. A weaker check of sites, mostly against images of nitride alloys, passed with 9 of 10: in eight cases in GaN, AlN and diamond (four from one experiment) r²SCAN puts the solute on the observed side of the core, as its size alone would, and in GaN it picks the dislocation that gathers more Al, but not the one that gathers more Mg. Binding energies in other hosts, and the charge levels, are unchecked. In 15 repeats, a cell with 1.8 times the atoms changed r²SCAN's binding by 0.025 eV (3%) on average, and by up to 0.08 eV (20%) for a charged dopant in GaAs. In 5, a longer line changed it by 0.016 eV (1%) on average. In 29 random cases, two searches from different seeds, one twice as wide and neither with exchanges of atoms, gave main values within 0.05 eV in 25. For a vacancy and an interstitial in SiC they differed by 0.6 and 0.7 eV (19 and 66%). In 6 cases the energy at some charge differed by over 0.1 eV, so the other charges and the levels are less sure. On 67 bindings in 14 semiconductors, r²SCAN in VASP differed by 0.024 eV (2%) on average, and at most by 0.18 eV (43%), for Cu in InP. That leaves out five in which VASP ended in another spin state, and those in which it gave no value. In 58 tests of r²SCAN, PBEsol and RPBE on small cells, these settings gave forces within 0.5% of those at 600 eV with the default cores.", "charge": {"at_the_core": -1, "in_the_perfect_crystal": -1}, "binding_energy_eV": {"r²SCAN": 0.96, "HSE06": 0.96, "dielectric-dependent r²SCAN hybrid": 0.98}, "agreement": "All find attraction. They span 0.02 eV, or 2% of their mean size.", "by_charge": {"+1": {"r²SCAN at the core": "4 C at 2.11–2.14 Å, 0.0 μB, but not stable while the clean core is neutral, so the core itself may hold these carriers", "r²SCAN in the perfect crystal": "leaves holes in a band"}, "0": {"r²SCAN at the core": "4 C at 2.10–2.24 Å, 1.0 μB", "r²SCAN in the perfect crystal": "4 C at 2.10–2.15 Å, 1.0 μB", "binding_eV": {"r²SCAN": 1.54, "HSE06": 1.73}}, "−1": {"r²SCAN at the core": "4 C at 2.10–2.18 Å, 0.0 μB", "r²SCAN in the perfect crystal": "4 C at 2.11–2.14 Å, 0.0 μB", "binding_eV": {"r²SCAN": 0.96, "HSE06": 0.96}}}, "charge_levels": {"about": "Transitions between the charges that count, in eV above the perfect crystal's valence edge, so with no shallow, hydrogen-like ones. HSE06 has only the charges that r²SCAN makes stable in or near its gap, at the core or in the crystal. The core's are given only within the window in which the clean core stays neutral, as judged by the clean array's bands and by opening a bond to trap two carriers. Here it's narrowed by a deeper trap, which separate runs found by relaxing a guest's charged form without the guest.", "r²SCAN": {"crystal's_gap": 2.61, "in_the_perfect_crystal": {"0/−1": 0.23}, "window": [0.44, 1.7], "at_the_core": {"0/−1": 0.81}, "binding_eV_with_the_Fermi_level_at_the_window's_ends": [1.33, 0.96]}, "HSE06": {"crystal's_gap": 3.14, "in_the_perfect_crystal": {"0/−1": 0.38}, "window": [0.46, 2.39], "at_the_core": {"0/−1": 1.15}, "binding_eV_with_the_Fermi_level_at_the_window's_ends": [1.64, 0.96]}}, "by_place": {"about": "r²SCAN's binding at each unlike place that it relaxed, with the charge −1 there and in the perfect crystal. The crystal has hexagonal and cubic sites, and the reference is the lower, so a place of the other sort includes their difference.", "columns": ["x from the core's middle (Å)", "y", "the clean site's volume (% over the crystal's)", "nearest atoms", "binding (eV)"], "rows": [[-0.4, 2.7, 4.2, "4 C at 2.10–2.18 Å", 0.96], [-0.4, 2.7, 6.1, "4 C at 2.10–2.17 Å", 0.93], [1.4, 0.2, 11.6, "4 C at 2.14–2.16 Å", 0.83], [-1.6, 0.2, 9.1, "4 C at 2.12–2.16 Å", 0.71], [-8.5, 7.8, -0.7, "4 C at 2.11–2.14 Å", 0.1, "between the dislocations"], [1.6, 0.4, 1.2, "4 C at 2.04–2.15 Å", -0.25], [-4.4, 0.3, -3.1, "4 C at 2.04–2.13 Å", -0.53]]}, "structures_in_r²SCAN": {"about": "Of the main states. Atoms are given in Å from the guest, with z along the line, and at the core y normal to (0001). The crystal's nearest neighbours are 1.89 Å apart. A Löwdin charge depends on its basis, and suits only a comparison of the two places.", "clean_core": {"period_ang": 6.16, "in_6.16_ang_of_line": {"rings_of_3_4_5_or_7_atoms": {"5": 3}, "atoms_without_their_four_usual_neighbours": {"C bonded to 1 C and 3 Si": 2}}, "shortest_and_longest_bonds_ang": {"Si–C": [1.81, 1.98], "C–C": [1.74, 1.74]}, "least_and_greatest_bond_angle_deg": [89, 128]}, "at_the_core": {"ang_from_the_core's_middle": 2.7, "side": "away from the extra half-plane (stretched)", "clean_site's_Voronoi_volume_percent_over_the_crystal's": 4.2, "clean_site's_neighbours": {"C": 4}, "electron's_potential_energy_at_the_clean_site_over_the_far_atoms'_eV": -0.22, "nearest_atoms": "4 C at 2.10–2.18 Å", "ang_off_its_site": 0.2, "host_atoms_that_moved_over_0.3_bonds": 0, "Lowdin_charge_e": 1.08, "moment_added_to_the_cell_muB": 0.0, "charge_correction_eV": 0.06, "atoms": ["Sc 0.00 0.00 0.00", "C -1.11 -0.58 1.68", "C 2.02 -0.59 0.50", "C -0.11 2.16 0.19", "C -1.26 -0.61 -1.66", "Si 2.70 0.11 -1.07", "Si -0.18 0.04 -2.96", "Si -1.25 -2.41 1.21", "Si 0.80 2.65 -1.32", "C 1.69 -0.54 -2.59", "C 0.36 -3.15 0.36", "Si -0.13 0.05 3.21", "Si 2.03 -2.41 0.68", "Si -2.84 0.12 1.55", "Si -1.89 2.66 0.10", "Si 0.80 2.65 1.74", "Si -1.35 -2.43 -1.75", "Si -2.92 0.12 -1.56", "Si 2.70 0.11 2.01"]}, "in_the_perfect_crystal": {"nearest_atoms": "4 C at 2.11–2.14 Å", "ang_off_its_site": 0.08, "host_atoms_that_moved_over_0.3_bonds": 0, "Lowdin_charge_e": 1.06, "moment_added_to_the_cell_muB": 0.0, "charge_correction_eV": 0.06, "atoms": ["Sc 0.00 0.00 0.00", "C 1.02 -0.63 1.74", "C 1.02 -0.63 -1.74", "C -2.02 -0.63 0.00", "C 0.01 2.14 0.00", "C 0.00 -3.03 0.00", "Si -1.82 -2.45 0.00", "Si 0.92 -2.45 1.58", "Si 0.92 -2.44 -1.58", "Si 0.02 0.07 3.10", "Si 0.02 0.07 -3.10", "Si -2.70 0.07 1.54", "Si -2.70 0.07 -1.54", "Si 2.70 0.07 1.57", "Si 2.70 0.07 -1.57", "Si -0.88 2.62 1.53", "Si -0.88 2.62 -1.53", "Si 1.78 2.62 0.00"]}}, "run_times": ["r²SCAN relaxation of the host alone in the dipole's cell, with a search for lower electronic states, in our DFT code (896 atoms): 552 s on 32 vCPUs (AMD EPYC).", "a search of a defect's sites and shapes, with the learned potential PET-MAD, 2 runs (896 atoms): 211 to 236 s each on 16 vCPUs (AMD EPYC, Intel Xeon).", "r²SCAN relaxation of the defect in the dipole's cell, with a search for lower electronic states, in our DFT code, 17 runs (896 atoms): 40 to 448 s each on one H100.", "relaxations with a learned potential, and not DFT, 6 runs (896 atoms): 9 to 20 s each on one shared H100.", "HSE06 single point of the defect in the dipole's cell, with a search for lower electronic states, in our DFT code, 2 runs (896 atoms): 64 to 69 s each on one H100.", "HSE06 single point of the host alone in the dipole's cell, with a search for lower electronic states, in our DFT code (896 atoms): 57 s on one H200.", "r²SCAN relaxation of carriers that the clean core traps, in the dipole's cell, with a search for lower electronic states, in our DFT code, 2 runs (896 atoms): 652 to 792 s each on 32 vCPUs (AMD EPYC).", "HSE06 single point of carriers that the clean core traps, in the dipole's cell, with a search for lower electronic states, in our DFT code (896 atoms): 57 s on one H200.", "dielectric-dependent r²SCAN hybrid single point of the defect in the dipole's cell, with a search for lower electronic states, in our DFT code (896 atoms): 90 s on one H100.", "dielectric-dependent r²SCAN hybrid single point of the host alone in the dipole's cell, with a search for lower electronic states, in our DFT code (896 atoms): 78 s on one H200.", "r²SCAN relaxation of the host alone in the perfect supercell, with a search for lower electronic states, in our DFT code (896 atoms): 455 s on 32 vCPUs (AMD EPYC).", "r²SCAN relaxation of the defect in the perfect supercell, with a search for lower electronic states, in our DFT code, 6 runs (896 atoms): 39 to 227 s each on one H100.", "HSE06 single point of the defect in the perfect supercell, with a search for lower electronic states, in our DFT code, 2 runs (896 atoms): 65 to 111 s each on one H100.", "HSE06 single point of the host alone in the perfect supercell, with a search for lower electronic states, in our DFT code (896 atoms): 61 s on one H200.", "dielectric-dependent r²SCAN hybrid single point of the defect in the perfect supercell, with a search for lower electronic states, in our DFT code (896 atoms): 91 s on one H100.", "dielectric-dependent r²SCAN hybrid single point of the host alone in the perfect supercell, with a search for lower electronic states, in our DFT code (896 atoms): 88 s on one H100."]}